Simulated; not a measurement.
{"formula": "La8RuIn2", "space_group": "C2/m", "property": "plasma frequency and Fermi velocity", "method": {"name": "r²SCAN", "program": "Our DFT code and BoltzTraP2 26.3.1", "known_error": "In our tests on 28 metals, its plasma frequencies missed the measured ones by 13% in the median and were mostly too high, most of all in the magnets Fe and FeSn, at 1.7 and 2.6 times the measured."}, "notes": ["BoltzTraP2 interpolated the bands from 3851 irreducible k-points. The sums over the Fermi surface are at 300 K, without spin–orbit coupling. The plasma frequency is Drude's, unscreened. All electrons are taken to have one mean free path λ, which isn't calculated. Correlations that make electrons heavier are left out."], "values": {"plasma_frequency_eV": 2.22, "rms_fermi_velocity_1e5_m_per_s": 2.61, "resistivity_times_mean_free_path_1e-16_ohm_m2": 27.9, "lowest_plasma_frequency_eV": 1.93, "highest_plasma_frequency_eV": 2.58, "resistivity_times_mean_free_path_along_best_axis_1e-16_ohm_m2": 22.0, "resistivity_times_mean_free_path_along_worst_axis_1e-16_ohm_m2": 32.4}, "structure": {"cell": {"a": 18.64, "b": 5.695, "c": 7.05, "beta": 111.33}, "sites": [["La", "4i", 0.0923, 0, 0.3954], ["La", "4i", 0.1441, 0, 0.9149], ["La", "4i", 0.2895, 0, 0.7593], ["La", "4i", 0.4981, 0, 0.2188], ["Ru", "2a", 0, 0, 0], ["In", "4i", 0.3232, 0, 0.3151]], "relaxed_in": "r²SCAN", "starting_structure": "a calculated one from the Alexandria database"}, "ground_state": {"method": "r²SCAN", "program": "our DFT code", "energy_above_hull_meV_per_atom": 32, "magnetic_order": "none"}, "repeats": [{"of": "a sum over the Fermi surface", "report": ["Fermi surface at 300 K, on the structure that our DFT code relaxed, by BoltzTraP2 on VASP's bands in r²SCAN without spin–orbit coupling.", "The plasma frequency is 2.53 eV at 25° from the normal to the ab plane, 2.04 at 8° from [10−1] and 1.91 along b, with a root mean square of 2.18. The root-mean-square velocity is 2.57 × 10⁵ m/s. On its own k-mesh and at 300 K, this sum has 0.87 states per eV and atom at the Fermi level.", "With one mean free path for all electrons, the resistivity times that path is 22.6 × 10⁻¹⁶ Ω m² at 28° from the normal to the ab plane, 32.7 at 11° from [10−1] and 32.9 along b, with a harmonic mean of 28.5.", "Each run chooses its own uniform k-mesh, which here has 4,608 points, so part of any difference from another run may be the mesh's."], "run_times": {"this_calculation": ["BoltzTraP2, band interpolation and Boltzmann transport, 4 runs (11 atoms): from 2 s (8 bands, 164 irreducible k-points) to 11 s (8 bands, 1,214 irreducible k-points) on 4 vCPUs (AMD EPYC), summing to 20 s."]}}], "notes_on_the_results": {"notes": ["The plasma frequency is 2.58 eV at 25° from the normal to the ab plane, 2.08 at 8° from [10−1] and 1.93 along b, with a root mean square of 2.22. On their own k-mesh, these sums have 0.87 states per eV and atom at the Fermi level.", "The resistivity times λ is 22.0 × 10⁻¹⁶ Ω m² at 29° from the normal to the ab plane, 31.9 at 12° from [10−1] and 32.4 along b, with a harmonic mean of 27.9."]}, "run_times": {"this_property": ["Our DFT code, r²SCAN single point with band energies, 11 runs (11 atoms, 144 k-points): from 18 s (bands at 70 k-points) to 97 s (bands at 1,214 k-points) on 16 vCPUs (AMD EPYC), summing to 11 min.", "BoltzTraP2, band interpolation and Boltzmann transport, 4 runs (11 atoms): from 3 s (7 bands, 70 irreducible k-points) to 11 s (8 bands, 1,214 irreducible k-points) on 4 vCPUs (AMD EPYC), summing to 22 s.", "BoltzTraP2, band interpolation and Boltzmann transport (11 atoms, 8 bands, 3,851 irreducible k-points): 2.4 min on 32 vCPUs (AMD EPYC).", "Together these used 4.1 vCPU-hours."]}}